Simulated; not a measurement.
{"formula": "C11H10BrF3N2O3S", "space_group": "P-1", "property": "spin–orbit splittings at the band edges", "method": {"name": "r²SCAN with spin–orbit coupling", "program": "dft", "known_error": "In our tests on 11 semiconductors with no atom heavier than tellurium, r²SCAN's split-off energies were typically 5% under the measured ones (in Carrier and Wei, arXiv:cond-mat/0403409), while its gaps are usually too narrow, and its spin splittings have had only one test against measurement (Sakano et al., arXiv:1205.3005)."}, "notes": ["The bands, and so the gap, were made self-consistent with spin–orbit coupling, with no atom moved.", "The crystal has an inversion, which with time reversal keeps every level twofold, so no band's spins are split.", "Coordinates of k are in the reciprocal axes of the conventional cell.", "The remaining notes are on the crystal's structure and ground state.", "In a crystal of molecules, the gap in r²SCAN+rVV10 was typically 35 to 45% narrower than by G₀W₀ in our tests."], "values": {"r²SCAN_gap_without_the_coupling_eV": 3.82, "r²SCAN_gap_with_the_coupling_eV": 3.82, "valence_top_at": "near k = (0.08, 0.33, 0.08)", "conduction_bottom_at": "zone-boundary point k = (0.5, −0.5, 0)", "valence_spin_splitting_meV": 0, "valence_spin_splitting_coefficient_α_eV_Å": 0, "conduction_spin_splitting_meV": 0, "conduction_spin_splitting_coefficient_α_eV_Å": 0}, "structure": {"cell": {"a": 6.691, "b": 10.369, "c": 10.586, "alpha": 98.01, "beta": 102.77, "gamma": 103.43}, "sites": [["C", "2i", -0.007, 0.1315, 0.3034], ["C", "2i", 0.0207, 0.8269, 0.8167], ["C", "2i", 0.054, 0.3096, 0.182], ["C", "2i", 0.0851, 0.2271, 0.4195], ["C", "2i", 0.1422, 0.4008, 0.3013], ["C", "2i", 0.2982, 0.8484, 0.3485], ["C", "2i", 0.3767, 0.5978, 0.8857], ["C", "2i", 0.429, 0.1364, 0.1066], ["C", "2i", 0.4561, 0.6867, 0.0067], ["C", "2i", 0.4443, 0.1789, 0.9895], ["C", "2i", 0.4892, 0.7695, 0.7757], ["H", "2i", 0.0637, 0.9742, 0.6923], ["H", "2i", 0.0437, 0.3454, 0.0899], ["H", "2i", 0.0854, 0.8995, 0.9093], ["H", "2i", 0.1034, 0.2032, 0.5173], ["H", "2i", 0.1993, 0.5087, 0.3073], ["H", "2i", 0.292, 0.4925, 0.8743], ["H", "2i", 0.3496, 0.0332, 0.1082], ["H", "2i", 0.378, 0.1089, 0.8953], ["H", "2i", 0.4374, 0.6514, 0.096], ["H", "2i", 0.4981, 0.7953, 0.6809], ["O", "2i", 0.0672, 0.644, 0.1599], ["O", "2i", 0.0872, 0.8735, 0.1209], ["O", "2i", 0.1149, 0.2141, 0.7289], ["N", "2i", 0.1571, 0.3577, 0.4154], ["N", "2i", 0.3967, 0.6405, 0.7743], ["S", "2i", 0.0564, 0.7794, 0.209], ["Br", "2i", 0.2789, 0.498, 0.593], ["F", "2i", 0.304, 0.7686, 0.4382], ["F", "2i", 0.3019, 0.9717, 0.4099], ["F", "2i", 0.4758, 0.86, 0.3074]], "relaxed_in": "r²SCAN+rVV10", "starting_structure": "a measured one from the Crystallography Open Database"}, "ground_state": {"method": "r²SCAN+rVV10", "program": "dft", "energy_above_hull_meV_per_atom": 330, "magnetic_order": "none"}, "notes_on_the_results": {"notes": ["Without the coupling, neither edge is a threefold level that lies clear of the other bands, so no split-off energy is given."]}, "run_times": {"this_property": ["r²SCAN single point, 2 runs (62 atoms): 5 s (18 k-points) and 28 s (72 k-points) on 16 vCPUs.", "r²SCAN single point with band energies, 2 runs (62 atoms, 18 k-points): 32 s (bands at 96 k-points) and 45 s (bands at 46 k-points) on 16 vCPUs (Intel Xeon).", "r²SCAN+SOC single point with band energies (62 atoms, 18 k-points, with a search for the band edges over many further k-points): 24 s on 16 vCPUs (AMD EPYC).", "Together these used 36 vCPU-minutes."]}}